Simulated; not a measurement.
{"material": "amorphous Si₆₇Ge₂₆Al₇ oxide", "family": "silicate glasses and oxynitrides", "design": {"base": "Si", "second": "Al", "second_percent": 7, "third": "Ge", "third_percent": 26, "fourth": null, "fourth_percent": 0, "nitrogen": 0}, "nominal_atomic_percent": {"Al": 2.36, "Ge": 8.77, "O": 66.27, "Si": 22.6}, "method": "One cell of this glass, which learned potentials quenched from the melt and DFT then relaxed. One cell's values scatter about the glass's. Springs kept the hot anions from pairing. So fast a quench leaves more disorder than a real glass has, and the composition may really crystallise or unmix. VASP then calculated the cells in r²SCAN+rVV10 at one k-point, without spin. A cell counts as relaxed if no force is over 0.15 eV/Å. A learned potential proposes how the ions follow a strain or a field, and directions in which it slides are pinned. That can leave one cell's modulus a fifth too high. The moduli are Voigt's averages, an upper bound. Neighbours are counted within 1.32 times the cation's usual distance to its three nearest anions, and their means are over the cations. The mean bond length averages each kind of bond's median. The formation energy is from the elements' crystals and molecules, whose runs had their own cutoff and k-meshes, with no correction. The electrons' responses are plain r²SCAN's. The spectrum is of independent electrons on a finer mesh, with the empty bands raised by HSE06's shift. Tauc's line is fitted where α is 30,000 to 100,000 per cm, and no gap is given where it ends well below the cells' lowest transitions. The index is at 633 nm, from ε∞ in a finite field, with that spectrum's dispersion.", "check_against_measurements": {"summary": "Against measurements on dense films and bulk glasses of oxides and oxynitrides, this method's mean error, and its root-mean-square error in a change, were: density 1% low and 5% (45 cases); Young's modulus 18% low and 21% (29 cases); index 1% high and 3% (34 cases); dielectric constant κ 3% low and 37% (76 cases); Tauc gap 13% low and 23% (31 cases, and 1 with no value). Over amorphous materials of all sorts, they were 1% high and 2% for 50 bond lengths, and 1% high and 13% for 53 coordination numbers. No formation energy or thermal conductivity was compared.", "properties": {"density": {"bar": "met", "least_change_taken_as_resolved": "12%"}, "Young's modulus": {"bar": "missed, with an error in a change of 21% (23% among films), against a bar of 11% and 64% for predicting no change", "least_change_taken_as_resolved": "26%"}, "refractive index": {"bar": "missed, with an error in a change of 4.1% among films, against a bar of 3.5% and 19% for predicting no change", "least_change_taken_as_resolved": "7%"}, "dielectric constant κ": {"bar": "missed, with an error in a change of 37% (45% among films), against a bar of 15% and 90% for predicting no change", "least_change_taken_as_resolved": "45%"}, "Tauc gap": {"bar": "missed, with an error in a change of 23%, against a bar of 9% and 39% for predicting no change", "least_change_taken_as_resolved": "26%"}, "mean bond length": {"bar": "missed, with an error in a change of 2.7% among films, against a bar of 2% and 22% for predicting no change", "least_change_taken_as_resolved": "4%"}, "mean coordination number": {"bar": "missed, with an error in a change of 13% (15% among films), against a bar of 10% and 69% for predicting no change", "least_change_taken_as_resolved": "17%"}}}, "atoms_in_the_cell": {"Al": 2, "Ge": 9, "O": 67, "Si": 23}, "density_g_per_cm3": 2.63, "youngs_modulus_gpa": 61.817, "mean_coordination": 3.971, "mean_bond_length_angstrom": 1.66, "formation_energy_ev_per_atom": -2.648, "static_dielectric_constant": 4.204, "refractive_index": 1.508, "tauc_gap_ev": 6.2, "bulk_modulus_gpa": 28.505, "shear_modulus_gpa": 27.147, "electronic_dielectric_constant": 2.246, "hse06_gap_between_levels_at_gamma_ev": 5.353, "failures": [], "structure_from_the_learned_potential": {"cubic_cell_side_angstrom": 11.568, "positions_angstrom": {"Al": [[6.064, 11.518, 5.475], [11.514, 10.069, 1.358]], "Ge": [[10.784, 3.706, 9.372], [3.878, 9.364, 4.557], [1.736, 3.632, 2.035], [10.898, 7.134, 0.256], [2.327, 1.091, 7.064], [4.649, 10.731, 11.101], [5.227, 0.503, 8.452], [9.046, 0.165, 2.155], [10.522, 8.98, 5.703]], "O": [[1.534, 10.162, 8.95], [3.206, 4.386, 5.832], [4.287, 0.791, 0.105], [10.311, 2.353, 8.399], [8.139, 1.163, 1.048], [4.758, 6.242, 6.98], [3.532, 0.295, 8.037], [1.842, 2.5, 7.955], [6.238, 0.514, 7.101], [5.767, 7.6, 2.188], [10.218, 10.591, 5.135], [3.058, 2.861, 10.366], [8.813, 10.001, 10.749], [0.907, 0.081, 6.927], [4.429, 3.209, 3.848], [6.526, 8.235, 6.972], [8.273, 10.151, 1.842], [0.034, 3.606, 1.726], [2.462, 2.25, 1.276], [10.652, 11.525, 1.611], [6.207, 4.58, 9.392], [4.026, 9.529, 2.821], [5.505, 2.063, 9.206], [6.791, 6.371, 5.222], [11.349, 8.017, 4.522], [10.227, 5.756, 1.069], [1.731, 7.092, 3.04], [10.224, 3.536, 11.023], [4.748, 7.899, 4.963], [10.101, 5.116, 8.59], [0.883, 4.152, 9.624], [7.244, 3.311, 11.349], [7.766, 2.891, 7.985], [8.379, 7.1, 8.396], [8.965, 3.578, 1.741], [8.455, 0.582, 9.072], [3.245, 4.673, 8.468], [7.584, 10.701, 5.234], [6.915, 3.906, 4.362], [10.622, 10.851, 8.841], [9.068, 1.059, 6.452], [3.151, 9.892, 10.898], [0.57, 9.938, 11.357], [6.154, 1.306, 4.388], [2.47, 5.121, 1.466], [11.543, 9.129, 7.104], [1.859, 3.457, 3.758], [2.882, 1.729, 5.522], [7.611, 5.965, 2.649], [4.543, 10.683, 5.375], [2.206, 9.003, 4.884], [6.291, 5.729, 0.354], [10.343, 7.247, 10.185], [6.403, 2.81, 2.158], [8.361, 9.701, 8.173], [8.37, 5.562, 10.49], [5.366, 3.706, 7.126], [7.884, 7.83, 0.612], [0.899, 9.551, 2.656], [1.818, 0.604, 10.775], [1.032, 7.113, 0.435], [5.398, 9.567, 0.598], [5.602, 10.841, 9.651], [8.975, 0.836, 3.762], [9.05, 8.137, 6.101], [3.471, 7.584, 1.079], [10.255, 8.659, 1.015]], "Si": [[8.091, 8.332, 7.394], [9.304, 6.266, 9.387], [4.598, 8.603, 1.646], [9.07, 10.661, 9.26], [1.16, 8.446, 3.763], [8.92, 0.011, 5.188], [2.178, 6.72, 1.526], [5.947, 2.681, 3.698], [6.248, 3.258, 8.42], [2.904, 1.632, 11.413], [10.291, 4.121, 0.965], [6.901, 6.811, 1.385], [4.123, 4.76, 7.112], [8.71, 9.228, 0.602], [3.085, 3.16, 4.769], [1.736, 10.554, 10.496], [7.698, 2.695, 1.198], [8.872, 1.693, 7.938], [5.649, 7.23, 6.084], [0.349, 10.472, 7.925], [7.073, 5.42, 4.024], [2.287, 3.526, 9.109], [6.992, 4.792, 10.777]]}}, "structure_relaxed_by_dft": {"cubic_cell_side_angstrom": 11.527, "positions_angstrom": {"Al": [[6.036, 11.468, 5.443], [11.476, 10.038, 1.344]], "Ge": [[10.742, 3.699, 9.34], [3.85, 9.322, 4.544], [1.731, 3.601, 2.032], [10.874, 7.117, 0.239], [2.327, 1.088, 7.063], [4.681, 10.685, 11.056], [5.238, 0.513, 8.42], [8.998, 0.179, 2.135], [10.471, 8.948, 5.661]], "O": [[1.539, 10.091, 8.909], [3.151, 4.396, 5.83], [4.312, 0.781, 0.113], [10.281, 2.345, 8.361], [8.08, 1.156, 1.017], [4.713, 6.246, 6.976], [3.532, 0.296, 8.047], [1.828, 2.491, 7.959], [6.227, 0.554, 7.05], [5.77, 7.581, 2.221], [10.192, 10.565, 5.089], [3.062, 2.857, 10.36], [8.769, 9.974, 10.722], [0.904, 0.079, 6.911], [4.414, 3.231, 3.86], [6.475, 8.235, 6.938], [8.232, 10.113, 1.861], [0.028, 3.59, 1.723], [2.457, 2.205, 1.297], [10.602, 11.49, 1.577], [6.175, 4.608, 9.335], [4.003, 9.506, 2.807], [5.492, 2.077, 9.177], [6.745, 6.307, 5.233], [11.287, 7.971, 4.484], [10.188, 5.743, 1.054], [1.729, 7.048, 3.013], [10.162, 3.513, 10.981], [4.717, 7.846, 4.915], [10.071, 5.107, 8.54], [0.876, 4.141, 9.637], [7.207, 3.308, 11.277], [7.74, 2.912, 7.945], [8.335, 7.083, 8.342], [8.913, 3.563, 1.734], [8.409, 0.599, 9.046], [3.228, 4.669, 8.468], [7.56, 10.656, 5.208], [6.918, 3.843, 4.362], [10.587, 10.823, 8.83], [9.037, 1.059, 6.424], [3.188, 9.836, 10.839], [0.603, 9.874, 11.32], [6.096, 1.258, 4.32], [2.493, 5.075, 1.455], [11.468, 9.088, 7.08], [1.833, 3.436, 3.759], [2.894, 1.731, 5.528], [7.584, 5.917, 2.666], [4.52, 10.623, 5.392], [2.178, 8.957, 4.871], [6.26, 5.713, 0.364], [10.313, 7.242, 10.128], [6.351, 2.815, 2.133], [8.331, 9.685, 8.136], [8.342, 5.561, 10.448], [5.321, 3.699, 7.085], [7.869, 7.788, 0.625], [0.899, 9.509, 2.635], [1.849, 0.581, 10.724], [1.052, 7.062, 0.406], [5.422, 9.532, 0.609], [5.643, 10.803, 9.61], [8.934, 0.862, 3.739], [8.986, 8.124, 6.049], [3.494, 7.54, 1.073], [10.227, 8.634, 1.015]], "Si": [[8.04, 8.323, 7.352], [9.269, 6.259, 9.334], [4.606, 8.57, 1.651], [9.028, 10.637, 9.237], [1.149, 8.394, 3.738], [8.888, 0.022, 5.157], [2.197, 6.674, 1.503], [5.914, 2.662, 3.678], [6.219, 3.276, 8.378], [2.922, 1.612, 11.387], [10.242, 4.106, 0.962], [6.885, 6.776, 1.408], [4.082, 4.765, 7.1], [8.673, 9.195, 0.615], [3.064, 3.165, 4.771], [1.764, 10.489, 10.45], [7.644, 2.692, 1.172], [8.835, 1.703, 7.904], [5.611, 7.207, 6.061], [0.343, 10.424, 7.903], [7.087, 5.361, 4.052], [2.279, 3.521, 9.112], [6.957, 4.799, 10.727]]}}, "run_times": ["melt and quench on the learned potential PET-MAD-S 1.6 (with VASP's single points, to correct its pressure), 6 runs (100 to 101 atoms): 7,883 to 13,337 s each on 4 vCPUs (AMD EPYC).", "r²SCAN+rVV10 relaxation in VASP, 6 runs (100 to 101 atoms): 279 to 1,707 s each on 16 vCPUs (AMD EPYC, Intel Xeon).", "r²SCAN response to a field in VASP, 4 runs (100 to 101 atoms): 883 to 4,598 s each on 16 vCPUs (AMD EPYC).", "r²SCAN response to a field in VASP (again, by damped steps, as the Born charges had missed their sum rule), 4 runs (100 to 101 atoms): 1,575 to 2,971 s each on 16 vCPUs (AMD EPYC).", "r²SCAN+rVV10 force constants in VASP, 4 runs (100 to 101 atoms): 1,166 to 1,774 s each on 16 vCPUs (AMD EPYC).", "r²SCAN+rVV10 elastic constants in VASP, 6 runs (100 to 101 atoms): 966 to 3,306 s each on 16 vCPUs (AMD EPYC, Intel Xeon).", "HSE06 levels in VASP, 4 runs (100 to 101 atoms): 202 to 251 s each on 16 vCPUs (AMD EPYC, Intel Xeon).", "r²SCAN optical spectrum in VASP, 4 runs (100 to 101 atoms): 331 to 865 s each on 16 vCPUs (AMD EPYC, Intel Xeon)."]}